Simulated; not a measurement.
{"film": "amorphous Ga–Zn oxide (Ga:Zn = 1:2)", "defect": "none", "method": "Plane-wave PAW DFT in VASP 6.6.1, with the potentials In_d, Ga_d_GW, Zn, O and H, at 450 eV, in a periodic amorphous cell of about 72 metal atoms, made self-consistent at the one k-point (¼, ¼, ¼). Each run begins with a rough one in PBEsol, which in a charged cell gives a BRMIX warning, as it starts from neutral atoms. Every run is a single point at a structure that r²SCAN relaxed in our DFT code, in a cell that a learned potential had quenched. r²SCAN and LAK are meta-GGAs, and HSE06 is a screened hybrid. A shift is a core electron's binding energy, as XPS sees it, less its element's mean in the perfect cell. An initial-state shift has no hole, and is that of the depth of r²SCAN's 1s level, for the metals too. A shift with the hole comes from the cost in total energy of taking an electron from one atom's O 1s, In 3d, Ga 2p or Zn 2p shell and out of the cell, while the valence electrons relax, without spin, and the atoms and the other core electrons are held. That cost less the 1s level's depth is set against its mean over eight O, or two atoms of that metal, drawn at random from the perfect cell, and the difference is added to the initial-state shift. So a cell's drawn atoms of one element have the same mean shift in every method, and the methods' agreement on the metals is partly by construction. The crystals were relaxed in r²SCAN in VASP, and then run likewise. In, Ga and Zn count as bonded to O within 2.65, 2.35 and 2.5 Å, and to H within 2.45, 2.2 and 2.25, and H to O within 1.3.", "film's_making": "The film is modelled by 7 cubic, periodic and stoichiometric cells of 156 atoms, with no surface and no hydrogen of their own. A learned potential cooled each from a melt, at 30 K/ps from 1,900 to 700 K, at no pressure. Most compositions were cooled more slowly, but those like this one then tend to crystallise. 1 more of this film's cells was dropped for beginning to crystallise. r²SCAN relaxed the cells to zero pressure, though a cube keeps a shear stress of about 1 GPa, and aged them: it put a vacancy (neutral, and +2) or a proton at each O, or a hydride beside each metal atom, relaxed, undid that and relaxed again, and kept any form that was over 0.04 eV lower with no O–O or metal–metal bond. A wider search can still find lower ones. A sputtered or ALD film isn't made so, and its structure may differ.", "known_errors": "An initial-state shift can have the wrong sign beside a defect: in our first 450 or so defects, r²SCAN's hole added 0.4 to 1.0 eV at a hydroxyl, and took 0.3 to 1.0 eV from a metal with trapped electrons, 0.2 ± 0.1 from a hydride's metal and 0.1 ± 0.2 from an O beside a vacancy. Beside a charged defect that was alone, with no free carriers, the shifts would be roughly 0.2 eV higher for each positive charge and lower for each negative one, which can be 100% of them, and that isn't added. The few drawn atoms leave the zero of the shifts with a hole unsure by about 0.04 eV, or 8% of a shift of 0.5 eV. In five defects' cells, a cutoff of 600 eV or four k-points moved r²SCAN's shifts by at most 0.01 eV, or 2% of their mean size. Between gases, such shifts were within about 5% of those of PySCF with all electrons, though each metal had only two or three gases. No larger cell was tried, and no second code has repeated a film.", "lab_check": "Against hydroxyls' measured O 1s shifts in eight crystalline hydroxides and oxyhydroxides, r²SCAN's were 14% (0.16 eV) off on average, mostly too small, which passes our bar of 25%. LAK's and HSE06's were 12% off. In amorphous InGaZnO₄, ZnGa₂O₄ and ZnAl₂O₄, seven separations of O 1s from a metal's line, less the same in that metal's own oxide, were 92% (0.23 eV) off in r²SCAN, which misses that bar, though the sources themselves scatter by 0.1 to 0.3 eV. The shifts of metal–metal bonds in GaSe and InSe had the right sign and were 33% too small, but are too few for a test. No shift at a vacancy or a hydride was checked.", "series": "XPS shifts: perfect cells of amorphous Ga–Zn oxide (Ga:Zn = 1:2)", "cell": {"name": "cell 4", "atoms": "Ga24 Zn48 O84", "side_Å": 12.56, "film's_density_g/cm³": 5.14}, "atoms": [{"line": "Ga 2p of atom 2", "neighbours": "O at 1.81, 1.84, 1.84 and 1.89 Å; nearest metal Zn at 2.74 Å", "initial-state_shift_in_r²SCAN_eV": -0.13, "shift_with_the_hole_eV": {"r²SCAN": -0.1, "LAK": -0.12, "HSE06": -0.12}}, {"line": "Ga 2p of atom 14", "neighbours": "O at 1.86, 1.87, 1.87 and 1.92 Å; nearest metal Zn at 2.83 Å", "initial-state_shift_in_r²SCAN_eV": 0.49, "shift_with_the_hole_eV": {"r²SCAN": 0.47, "LAK": 0.48, "HSE06": 0.48}}, {"line": "Zn 2p of atom 30", "neighbours": "O at 1.95, 2.00, 2.05, 2.13 and 2.26 Å; nearest metal Zn at 2.95 Å", "initial-state_shift_in_r²SCAN_eV": -0.3, "shift_with_the_hole_eV": {"r²SCAN": -0.14, "LAK": -0.12, "HSE06": -0.15}}, {"line": "Zn 2p of atom 68", "neighbours": "O at 1.83, 1.88 and 1.94 Å; nearest metal Zn at 2.87 Å", "initial-state_shift_in_r²SCAN_eV": 0.51, "shift_with_the_hole_eV": {"r²SCAN": 0.34, "LAK": 0.33, "HSE06": 0.36}}, {"line": "O 1s of atom 87", "neighbours_(and_how_many_O_each_metal_has)": "Ga at 1.81 Å (4 O), Zn at 1.94 Å (4 O), Zn at 2.02 Å (4 O), Zn at 2.21 Å (4 O)", "initial-state_shift_in_r²SCAN_eV": 0.11, "shift_with_the_hole_eV": {"r²SCAN": 0.12, "LAK": 0.11, "HSE06": 0.15}}, {"line": "O 1s of atom 97", "neighbours_(and_how_many_O_each_metal_has)": "Zn at 1.91 Å (4 O), Ga at 1.95 Å (5 O), Zn at 2.01 Å (4 O), Zn at 2.02 Å (5 O)", "initial-state_shift_in_r²SCAN_eV": -0.46, "shift_with_the_hole_eV": {"r²SCAN": -0.5, "LAK": -0.54, "HSE06": -0.54}}, {"line": "O 1s of atom 117", "neighbours_(and_how_many_O_each_metal_has)": "Zn at 1.85 Å (3 O), Zn at 1.94 Å (4 O), Zn at 1.99 Å (5 O), Zn at 2.48 Å (5 O)", "initial-state_shift_in_r²SCAN_eV": 0.0, "shift_with_the_hole_eV": {"r²SCAN": -0.22, "LAK": -0.23, "HSE06": -0.23}}, {"line": "O 1s of atom 130", "neighbours_(and_how_many_O_each_metal_has)": "Zn at 1.91 Å (4 O), Zn at 1.91 Å (4 O), Zn at 1.95 Å (4 O)", "initial-state_shift_in_r²SCAN_eV": -0.59, "shift_with_the_hole_eV": {"r²SCAN": -0.82, "LAK": -0.83, "HSE06": -0.86}}, {"line": "O 1s of atom 133", "neighbours_(and_how_many_O_each_metal_has)": "Ga at 1.84 Å (4 O), Zn at 1.91 Å (4 O), Ga at 1.94 Å (5 O)", "initial-state_shift_in_r²SCAN_eV": -0.26, "shift_with_the_hole_eV": {"r²SCAN": -0.14, "LAK": -0.12, "HSE06": -0.12}}, {"line": "O 1s of atom 136", "neighbours_(and_how_many_O_each_metal_has)": "Ga at 1.80 Å (4 O), Ga at 1.84 Å (5 O), Zn at 2.01 Å (4 O)", "initial-state_shift_in_r²SCAN_eV": -0.69, "shift_with_the_hole_eV": {"r²SCAN": -0.49, "LAK": -0.47, "HSE06": -0.5}}, {"line": "O 1s of atom 150", "neighbours_(and_how_many_O_each_metal_has)": "Ga at 1.86 Å (4 O), Zn at 1.93 Å (4 O), Zn at 1.95 Å (4 O)", "initial-state_shift_in_r²SCAN_eV": -0.13, "shift_with_the_hole_eV": {"r²SCAN": -0.16, "LAK": -0.13, "HSE06": -0.16}}, {"line": "O 1s of atom 154", "neighbours_(and_how_many_O_each_metal_has)": "Ga at 1.83 Å (4 O), Ga at 1.83 Å (4 O), Zn at 2.00 Å (5 O)", "initial-state_shift_in_r²SCAN_eV": -0.06, "shift_with_the_hole_eV": {"r²SCAN": 0.14, "LAK": 0.14, "HSE06": 0.17}}], "initial-state_shifts_of_all_its_atoms_in_r²SCAN_eV": {"Ga": {"atoms": 24, "standard_deviation": 0.26, "least": -0.38, "most": 0.49, "mean_by_neighbours,_where_three_or_more_have_them": {"the 19 with 4 O": 0.01, "the 5 with 5 O": -0.05}}, "Zn": {"atoms": 48, "standard_deviation": 0.35, "least": -0.7, "most": 1.08, "mean_by_neighbours,_where_three_or_more_have_them": {"the 4 with 3 O": 0.72, "the 36 with 4 O": -0.03, "the 8 with 5 O": -0.23}}, "O": {"atoms": 84, "standard_deviation": 0.3, "least": -0.69, "most": 0.81, "mean_by_neighbours,_where_three_or_more_have_them": {"the 20 with Ga2Zn": 0.0, "the 5 with Ga2Zn2": 0.03, "the 4 with Ga3": 0.29, "the 12 with GaZn2": -0.19, "the 24 with GaZn3": 0.09, "the 3 with Zn3": -0.56, "the 15 with Zn4": 0.05}}}, "mean_binding_energy_of_O_1s_less_a_metal_line's,_less_the_same_in_its_crystalline_oxide_eV": {"Ga 2p, against β-Ga₂O₃": {"r²SCAN": -0.02, "LAK": -0.04, "HSE06": -0.04}, "Zn 2p, against ZnO": {"r²SCAN": -0.26, "LAK": -0.25, "HSE06": -0.27}}, "mean_seconds_for_one_hole_on_16_vCPUs,_with_the_last_two_starting_from_r²SCAN's_orbitals": {"the start in PBEsol": 272, "r²SCAN": 284, "LAK": 307, "HSE06": 2374}, "run_times": ["r²SCAN ground state, with core levels and field gradients, in VASP (156 atoms): 521 s on 16 vCPUs (Intel Xeon).", "single points with a core hole in r²SCAN, then LAK, then HSE06, in VASP, 12 runs (156 atoms): 2,691 to 3,732 s each on 16 vCPUs (AMD EPYC, Intel Xeon).", "LAK ground state, with core levels and field gradients, in VASP (156 atoms): 581 s on 16 vCPUs (AMD EPYC).", "HSE06 ground state, with core levels and field gradients, in VASP (156 atoms): 2,878 s on 16 vCPUs (AMD EPYC)."]}